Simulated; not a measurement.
{"formula": "YPt3", "space_group": "Pm-3m", "property": "relaxed structure and formation energy", "method": {"name": "r²SCAN", "program": "our DFT code", "known_error": "On alloys and other crystals with few anions or none in our tests, it missed measured formation enthalpies by 0.05 eV per atom and volumes by 1.5% on average."}, "notes": ["A learned potential took the relaxation's first steps, and DFT finished it. No distortion of lower symmetry was looked for, except any that an order of spins or orbitals brings, so the crystal may be unstable against one.", "The values with spin–orbit coupling rest on a further run, with no atom moved. All the others leave it out. In our tests on six compounds, our DFT code and VASP differed by 0.01 eV per atom on average in the coupling's effect on the formation energy.", "The hull is built from a list of measured and predicted phases of these elements, in the same method. Most of those were relaxed by a learned potential and then loosely by DFT, which in a few left the potential's cell as it was.", "In our tests the cohesive energies of 22 transition metals missed by 0.4 eV per atom on average, and a compound carries its elements' errors in proportion.", "The states at the Fermi level are averaged over about 0.1 eV.", "The formation energy is relative to hcp Y (ferromagnetic in r²SCAN, unlike the real metal; the moments lower it by about 40 meV per atom) and fcc Pt."], "values": {"formation_energy_eV_per_atom": -1.057, "energy_above_hull_meV_per_atom": 0, "cohesive_energy_eV_per_atom": 6.35, "band_gap_eV": 0.0, "states_at_fermi_level_per_eV_per_atom": 0.72, "unenhanced_sommerfeld_coefficient_mJ_per_K2_per_mol_of_atoms": 1.69, "density_g_per_cm3": 16.28, "volume_Å3_per_atom": 17.19, "magnetic_order": "none", "formation_energy_with_spin_orbit_eV_per_atom": -1.01, "band_gap_with_spin_orbit_eV": 0.0, "states_at_fermi_level_with_spin_orbit_per_eV_per_atom": 0.76, "dimensions_of_bonding": 3, "is_polar": false, "nearest_neighbours_Å": {"Y–Pt": 2.9}, "neighbours": {"Y": "12 Pt at 2.90 Å [cuboctahedron]", "Pt": "4 Y at 2.90 Å and 8 Pt at 2.90 Å [cuboctahedron]"}, "lowest_mixture_of_other_formulas": [{"formula": "YPt4", "space_group": "C2/m", "share_of_atoms": 0.625, "formation_energy_eV_per_atom": -0.865, "structure_is_by_analogy": true}, {"formula": "YPt2", "space_group": "Cmcm", "share_of_atoms": 0.375, "formation_energy_eV_per_atom": -1.216, "structure_is_from": "our own calculations"}], "energy_above_that_mixture_meV_per_atom": -61}, "measured": ["Measured at an unlisted temperature: a = 4.069 Å (Erdmann and Keller, Journal of Solid State Chemistry 7, 40, 1973; COD 1537937). The relaxed volume is 2.0% larger.", "The measured enthalpy of formation is −0.901 ± 0.021 eV per atom, by direct synthesis calorimetry, taken here to be of the form with space group Pm-3m (Selhaoui and Kleppa, Journal de Chimie Physique, 1993).", "A measured enthalpy of formation is usually for about 298 K, and from the elements in their standard states. It includes zero-point motion and the heat that the compound and its elements take up from 0 K, which a calculated formation energy leaves out.", "Measured: formation enthalpy -348 kJ/mol (give or take 0.021, by direct synthesis calorimetry).", "Measured: formation enthalpy -347.6 kJ/mol (direct synthesis calorimetry).", "Measured: formation enthalpy -0.9007 eV/atom (direct synthesis calorimetry).", "Measured: volume 16.84 Å³/atom (diffraction).", "Measured: volume 16.93 Å³/atom (diffraction)."], "structure": {"cell": {"a": 4.096}, "sites": [["Y", "1a", 0, 0, 0], ["Pt", "3c", 0, 0.5, 0.5]], "relaxed_in": "r²SCAN", "before_relaxation": {"source": "a measured one from the Crystallography Open Database", "space_group": "Pm-3m", "cell": {"a": 4.069}, "sites": [["Y", "1a", 0, 0, 0], ["Pt", "3c", 0, 0.5, 0.5]]}}, "notes_on_the_results": {"notes": ["The YPt₂ in the mixture lies 45 meV per atom below a measured form, which is in space group Fd-3m (COD 2310882).", "Learned potentials relaxed some other structures of this formula and put them higher, and DFT didn't calculate them. The nearest is in space group R-3m, and is estimated to lie about 65 meV per atom higher.", "The relaxed crystal is itself among the listed phases, one from the Materials Project, and the Materials Project or the COD lists a sample in its space group.", "No lower state came from starting with parallel spins."]}, "run_times": {"relaxation_and_ground_state": ["Our DFT code, r²SCAN single point, 4 runs (4 atoms): from 2 s (500 k-points, light settings) to 8 s (500 k-points, spin-polarised, light settings) on 4 vCPUs, summing to 19 s.", "Our DFT code, r²SCAN relaxation, 2 runs (4 atoms): 12 s (9×9×9 k-mesh, 5 steps) and 31 s (3,456 k-points, 4 steps) on 4 vCPUs (Intel Xeon).", "Our DFT code, r²SCAN single point with band energies (4 atoms, 686 k-points, bands at 140 k-points): 6 s on 4 vCPUs (Intel Xeon).", "Our DFT code, r²SCAN single point with density of states (4 atoms, 2,048 k-points): 6 s on 4 vCPUs (Intel Xeon).", "Our DFT code, r²SCAN+SOC single point with density of states (4 atoms, 2,048 k-points): 19 s on 16 vCPUs (AMD EPYC).", "Together these used 10 vCPU-minutes."]}}